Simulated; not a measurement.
{"molecule": "Li(MeCp)", "what": "The cross section and rate for the ionisation of (methylcyclopentadienyl)lithium by electrons, with its polarisability, in the gas", "formula": "C6H7Li", "ligands": {"MeCp": "methylcyclopentadienyl"}, "about": "Each species is calculated as one molecule in vacuum, in its lowest form found. Molecules are chosen to fill series, and some have never been made.", "series": ["The ions of M(MeCp), in the gas", "The ions of LiX, in the gas"], "method": {"structure": "The lowest form found of the neutral, a singlet, from starts that the learned potential OrbMol-v2 proposed. It was relaxed in ωB97X-D3(BJ), in PySCF.", "cross_section": "The binary-encounter-Bethe (BEB) model of Kim and Rudd (Phys. Rev. A 50, 3954), a formula with no fitted constant, on the binding and kinetic energies of Hartree–Fock orbitals from PySCF 2.15.1. Those are in def2-TZVP. The level with the largest share (100%) of the orbital that ωB97X-D3(BJ)'s ion lacks is moved to ωB97M-V's vertical ionisation energy, as is any that lies above that, and the others keep Hartree–Fock's energies, which are often too deep. The rates depend strongly on those levels, so they're rougher than the peak. It's the total over all the ions that a collision gives, but leaves out excitation followed by autoionisation. Orbitals of like energies are listed together.", "on_G₀W₀'s_levels": "The same sum, on ωB97X-D3(BJ)'s orbitals in that basis, with their binding energies from PySCF's G₀W₀ (density-fitted, by analytic continuation), and with no level moved. Each estimates a band of the photoelectron spectrum, without spin–orbit coupling, though beyond about 20 eV a real band often breaks up into satellites. Levels that DFT puts deeper than 40 eV only keep DFT's energies, and are marked so. A level's make-up is Löwdin's, in the free atoms' orbitals.", "dipole_and_polarisability": "ωB97M-V without its VV10 term, in PySCF, with all electrons in x2c-TZVPPall and diffuse functions. The polarisability is the electronic part alone, from the dipole in small static fields."}, "checks_against_measurements": ["On 13 measured peak cross sections of main-group molecules (etchants, CO2 and halides of Si, Ga, Ge and Sn), BEB on Hartree–Fock's levels is off by a mean of 1.54 Å² (20.6%), and it misses the limits that were set beforehand (20% in values, 50% in their differences, and 85% of those with the right sign). Its mean signed error is -9.8%, and its largest is 3.71 Å². Its differences between related molecules are 38% off, and 10 of the 11 that are clearly not zero have the right sign. On those 13, BEB on G₀W₀'s levels is off by 22.7%, and misses the limits too. On 7 more (alcohols, oxides of nitrogen and C2H2), which are too few to judge, the two are off by 12.5% and 20.6%, or 16.1% and 19.5% with a rough value for SiMe4.", "The rates, and the cross sections away from the peak, aren't checked.", "On 240 measured photoelectron bands up to 20 eV, of 50 small closed-shell molecules with no metal (matched in order), G₀W₀ is off by a mean of 0.24 eV (1.6%) and at most 1.0 eV, which passes the limit of 3% that was set beforehand. On 58 measured first bands of closed shells, many with heavy atoms, G₀W₀ is off by a mean of 0.15 eV (1.3%) and at most 0.5 eV, which passes the limit of 3% that was set beforehand. Radicals' aren't checked.", "On 16 measured polarisabilities (of hydrides, halides, three metallocenes and OsO4), ωB97M-V is off by a mean of 0.31 Å³ (3.6%), which passes the limit of 6% that was set beforehand, as do its trends. It had no case like this one, so this counts as unchecked."], "vertical_ionisation_energy_eV": {"ωB97M-V": 7.68, "PBE0-D3(BJ)": 7.61, "r²SCAN-D4": 7.53, "B2GP-PLYP-D3(BJ)": 7.7, "CCSD(T)": 7.72}, "Hartree–Fock_orbitals_[binding_eV,kinetic_eV,electrons]": [[7.7, 28.2, 2, "moved to the ionisation energy"], [7.9, 26.9, 2], [12.9, 35.9, 2], [13.1, 25.9, 2], [13.3, 38.5, 2], [14.0, 34.9, 4], [15.1, 27.8, 2], [15.2, 24.5, 2], [17.7, 30.2, 2], [18.9, 33.1, 2], [19.4, 34.7, 2], [23.8, 39.3, 2], [25.2, 40.7, 2], [26.9, 37.4, 2], [31.0, 38.1, 2], [65.8, 97.7, 2], [304.8, 435.9, 12]], "BEB_cross_section_Å²": {"8 eV": 0.103, "10 eV": 1.18, "12 eV": 2.15, "15 eV": 3.79, "20 eV": 7.13, "30 eV": 11.8, "50 eV": 15.4, "70 eV": 16.0, "100 eV": 15.3, "200 eV": 11.9, "500 eV": 6.87, "1000 eV": 4.14}, "its_peak": {"eV": 68, "Å²": 16.0}, "BEB_rate_coefficient_for_Maxwellian_electrons_m³_per_s": {"kT = 2 eV": {"value": 1.2e-15, "with_the_methods'_highest_and_lowest_ionisation_energies": [1.2e-15, 1.3e-15]}, "kT = 3 eV": {"value": 6.4e-15, "with_the_methods'_highest_and_lowest_ionisation_energies": [6.3e-15, 6.6e-15]}, "kT = 5 eV": {"value": 3e-14, "with_the_methods'_highest_and_lowest_ionisation_energies": [3e-14, 3.1e-14]}, "kT = 10 eV": {"value": 1.3e-13, "with_the_methods'_highest_and_lowest_ionisation_energies": [1.3e-13, 1.3e-13]}}, "on_G₀W₀'s_levels": {"G₀W₀_levels_[binding_eV,kinetic_eV,electrons,make-up]": [[7.7, 30.1, 2, "94% C 2p"], [7.9, 28.7, 2, "98% C 2p"], [11.8, 36.7, 2, "74% C 2p, 24% H 1s"], [12.1, 27.1, 2, "85% C 2p"], [12.1, 39.1, 2, "87% C 2p"], [12.8, 35.9, 4, "73% C 2p, 24% H 1s"], [14.1, 24.9, 2, "72% C 2p, 24% H 1s"], [14.2, 28.3, 2, "59% C 2p, 35% H 1s"], [16.0, 32.2, 2, "63% C 2p, 21% H 1s"], [16.9, 32.4, 2, "53% C 2p, 25% H 1s"], [17.3, 35.2, 2, "51% C 2p, 23% C 2s"], [20.7, 40.3, 2, "47% C 2s, 30% C 2p"], [21.6, 41.3, 2, "55% C 2s, 30% C 2p"], [23.3, 38.0, 2, "56% C 2s, 22% C 2p"], [26.0, 38.8, 2, "66% C 2s, 23% C 2p"], [56.8, 97.6, 2, "98% Li 1s", "DFT's"], [278.8, 435.5, 12, "99% C 1s", "DFT's"]], "BEB_cross_section_Å²": {"8 eV": 0.0763, "10 eV": 1.1, "12 eV": 2.04, "15 eV": 4.29, "20 eV": 8.17, "30 eV": 13.4, "50 eV": 17.3, "70 eV": 17.8, "100 eV": 16.9, "200 eV": 13.1, "500 eV": 7.53, "1000 eV": 4.53}, "its_peak": {"eV": 66, "Å²": 17.8}, "BEB_rate_coefficient_for_Maxwellian_electrons_m³_per_s": {"kT = 2 eV": 1.2e-15, "kT = 3 eV": 6.7e-15, "kT = 5 eV": 3.3e-14, "kT = 10 eV": 1.4e-13}, "agreement": "Its first level, at 7.74 eV, is 1% above ωB97M-V's vertical ionisation energy. Its peak is 11% above that on Hartree–Fock's levels, and its rate at kT = 3 eV is 6% above theirs."}, "in_ωB97M-V": {"dipole_moment_D": 3.74, "mean_polarisability_Å³": 11.8}, "atoms_in_ωB97X-D3(BJ)_Å": "Li 0.000 0.000 0.000; C -1.248 -1.238 -1.116; C -1.094 0.004 -1.790; C -2.203 0.926 -2.227; C 0.293 0.172 -2.054; C 0.989 -0.963 -1.553; C 0.035 -1.836 -0.972; H -2.197 -1.669 -0.792; H -2.571 0.655 -3.232; H -1.865 1.973 -2.277; H -3.064 0.879 -1.542; H 0.740 1.019 -2.580; H 2.065 -1.137 -1.618; H 0.245 -2.802 -0.510", "run_times": ["ωB97X-D3(BJ) relaxations of a neutral species, with its vibrations, and its single points in four functionals and with spin–orbit coupling, and its ions at that structure, its Hartree–Fock orbitals and its dipole in small fields, in PySCF (14 atoms): 258 s on 8 vCPUs (AMD EPYC).", "ωB97X-D3(BJ) single points of a neutral and its cation, with the neutral's Hartree–Fock orbitals and G0W0 levels, in PySCF (14 atoms): 56 s on 4 vCPUs (AMD EPYC)."]}